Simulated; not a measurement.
{"formula": "La2Zn7Sn", "space_group": "P-4m2", "property": "plasma frequency and Fermi velocity", "method": {"name": "r²SCAN", "program": "The DFT code and BoltzTraP2 26.3.1", "known_error": "In our tests on 28 metals, its plasma frequencies missed the measured ones by 13% in the median and were mostly too high, most of all in the magnets Fe and FeSn, at 1.7 and 2.6 times the measured."}, "notes": ["BoltzTraP2 interpolated the bands from 654 irreducible k-points. The sums over the Fermi surface are at 300 K, without spin–orbit coupling. The plasma frequency is Drude's, unscreened. All electrons are taken to have one mean free path λ, which isn't calculated. Correlations that make electrons heavier are left out."], "structure": {"cell": {"a": 4.354, "c": 10.629}, "sites": [["La", "2g", 0, 0.5, 0.2388], ["Zn", "1a", 0, 0, 0], ["Zn", "1b", 0.5, 0.5, 0], ["Zn", "1c", 0.5, 0.5, 0.5], ["Zn", "2g", 0, 0.5, 0.6477], ["Zn", "2g", 0, 0.5, 0.878], ["Sn", "1d", 0, 0, 0.5]], "relaxed_in": "r²SCAN", "starting_structure": "a calculated one from the Alexandria database"}, "values": {"plasma_frequency_eV": 4.44, "rms_fermi_velocity_1e5_m_per_s": 6.05, "resistivity_times_mean_free_path_1e-16_ohm_m2": 16.0, "lowest_plasma_frequency_eV": 3.57, "highest_plasma_frequency_eV": 4.81, "resistivity_times_mean_free_path_along_best_axis_1e-16_ohm_m2": 13.5, "resistivity_times_mean_free_path_along_worst_axis_1e-16_ohm_m2": 25.4}, "ground_state": {"method": "r²SCAN", "program": "dft", "energy_above_hull_meV_per_atom": 40, "magnetic_order": "none"}, "notes_on_the_results": {"notes": ["The plasma frequency is 4.81 eV in the ab plane and 3.57 along c, with a root mean square of 4.44. On their own k-mesh, these sums have 0.41 states per eV and atom at the Fermi level.", "The resistivity times λ is 13.5 × 10⁻¹⁶ Ω m² in the ab plane and 25.4 along c, with a harmonic mean of 16.0."]}, "run_times": {"this_property": ["r²SCAN single point with band energies (10 atoms, 256 k-points, bands at 50 k-points): 26 s on 4 vCPUs (AMD EPYC).", "r²SCAN single point with band energies, 6 runs (10 atoms, 256 k-points): from 14 s (bands at 105 k-points) to 31 s (bands at 320 k-points) on 16 vCPUs (AMD EPYC), summing to 2.5 min.", "BoltzTraP2, band interpolation and Boltzmann transport, 4 runs (10 atoms, 5 bands): from 4 s (50 irreducible k-points) to 9 s (654 irreducible k-points) on 4 vCPUs (AMD EPYC), summing to 23 s.", "Together these used 43 vCPU-minutes."]}}